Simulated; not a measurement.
{"formula": "RhSn4", "space_group": "I4_1/acd", "property": "Bader charges", "method": {"name": "r²SCAN, with Bader's analysis of the density", "program": "our DFT code", "known_error": "In our tests on over 100 crystals, our DFT code's and VASP's mean charges of an element differed by 0.01 e in the median, and by about 0.3 e at most, in perchlorates, where our DFT code's match a calculation with all the electrons."}, "notes": ["A Bader charge is not an oxidation state: in a salt it's usually smaller, and in an alloy it also counts how the atoms share the space.", "Our own script averages the atoms' charges, and gives any maximum of the density on a bond between two like atoms of a non-metal or metalloid to those atoms.", "Electrons between the atoms, as in an electride, count as an atom's unless the density has a maximum there.", "The values leave out spin–orbit coupling.", "The remaining notes are on the crystal's structure and ground state.", "A real form can lie above another if it is made at high pressure or temperature. DFT can also misrank two forms, as r²SCAN puts rutile above anatase, and hcp Co above bcc.", "r²SCAN puts grey tin, the reference for Sn, about 0.1 eV per atom too far below white tin, the metal (against the real difference in Mehl et al., arXiv:2010.07168). So a metal's formation energy can be about 0.1 eV too high for each Sn atom, as our fit to measured intermetallics also finds, with a wide scatter. That changes its energy above the hull only where elemental Sn is a competing phase."], "caution": "The crystal's structure or ground state is in some doubt; see the notes after the results.", "structure": {"origin_choice": 2, "cell": {"a": 6.326, "c": 23.205}, "sites": [["Rh", "8b", 0, 0.25, 0.125], ["Sn", "32g", 0.1793, 0.0716, 0.4383]], "relaxed_in": "r²SCAN", "starting_structure": "a calculated one from the Materials Project"}, "values": {"mean_charges_e": {"Rh": -0.95, "Sn": 0.24}, "mean_basin_volumes_Å3": {"Rh": 20.2, "Sn": 24.0}}, "ground_state": {"method": "r²SCAN", "program": "our DFT code", "energy_above_hull_meV_per_atom": 39, "magnetic_order": "none"}, "notes_on_the_results": {"notes": ["The remaining notes are on the crystal's structure and ground state.", "Another structure of this formula, one from the Materials Project in space group P3_121, lies 14 meV per atom below the crystal."]}, "run_times": {"this_property": ["Our DFT code, r²SCAN single point with Bader charges (20 atoms, 243 k-points): 14 s on 16 vCPUs (AMD EPYC)."]}}